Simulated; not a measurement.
{"formula": "Sn3Ge", "space_group": "P-4m2", "property": "electron–phonon coupling and superconductivity", "method": {"name": "An attempt at harmonic phonons and their coupling to the electrons by linear response in r²SCAN, without spin–orbit coupling, and then at the isotropic Eliashberg equations, with an assumed μ* of 0.13, the conventional value (arXiv:cond-mat/9604124), which we take at the phonons' root mean square energy", "program": "dft"}, "notes": ["The DFT code relaxed the crystal again in r²SCAN, where its volume is the same. Linear response gave its harmonic phonons and their coupling to the electrons, on a mesh that stands for a supercell 11 Å wide. The electrons' smearing of 0.4 eV, with which the phonons were calculated, can hide a weak charge-density wave.", "The remaining notes are on the crystal's structure and ground state.", "r²SCAN puts grey tin, the reference for Sn, about 0.1 eV per atom too far below white tin, the metal (against the real difference in Mehl et al., arXiv:2010.07168). So a metal's formation energy can be about 0.1 eV too high for each Sn atom, as our fit to measured intermetallics also finds, with a wide scatter. That changes its energy above the hull only where elemental Sn is a competing phase."], "caution": "Some of these results are doubtful; see the notes after them.", "structure": {"cell": {"a": 4.486, "c": 6.37}, "sites": [["Sn", "1a", 0, 0, 0], ["Sn", "2g", 0, 0.5, 0.266], ["Ge", "1c", 0.5, 0.5, 0.5]], "relaxed_in": "r²SCAN", "starting_structure": "an ordered model of a disordered alloy, made by putting other elements into a structure from the Materials Project or the Crystallography Open Database and relaxing it with the learned potential PET-OMat"}, "values": {"electron_phonon_coupling_lambda": null, "superconducting_temperature_K": null}, "ground_state": {"method": "r²SCAN", "program": "dft", "energy_above_hull_meV_per_atom": 40, "magnetic_order": "none"}, "notes_on_the_results": {"notes": ["No value is given. It is a semimetal or a poor metal, with a plasma energy of 0.8 eV in r²SCAN, whose few carriers depend too much on the functional and the mesh.", "The run's numbers follow all the same. They may be far off.", "Coupling: λ = 0.07, with 0.05 states per eV per atom at r²SCAN's Fermi level. The phonons that couple have a logarithmic mean of 10.4 meV and a root mean square of 20.5 meV, so λ⟨ω²⟩ = 30 meV². That product goes inversely as the mass of the atoms that move, so it weighs light atoms most, and compares the strength of scattering only between crystals of like masses. The highest phonon is 27.2 meV.", "Phonons under 23.5 meV give half of λ. By wavevector, under 1% of the zone gives half. The three lowest of the 12 branches give 33%. By the atoms that move, Sn gives 0.05 and Ge gives 0.03.", "Transition: the isotropic Eliashberg equations give none down to 0.1 K with an assumed repulsion of μ* = 0.13, or even 0.10.", "The coupling makes the electrons 1 + λ = 1.07 times as heavy, and with that their heat capacity over the temperature is γ = 0.46 mJ/(mol K²) per formula unit. The bands alone give a plasma energy of E = 0.8 eV and a Fermi speed of v = 0.44 × 10⁶ m/s, in the mean over directions. With no isotropic transition, no gap, penetration depth or coherence length is given.", "With an eighth of the points on the mesh for the Fermi surface, λ comes out 3% lower. The density of states on the mesh for the Fermi surface is 100% above the converged one, so λ is probably about as much too high. The phonons' own mesh wasn't refined. The phonons were calculated directly at only some of the wavevectors that would double the primitive cell, so an instability there could be missed. They are only interpolated at q = (0, 0, 0.5), q = (0.5, 0, 0.5) and q = (0.5, 0.5, 0.5) in the reciprocal axes of the cell that is given. Correcting the interpolated phonons on a finer mesh of k-points moves λ by 21%, so it is rougher than usual."], "on_the_method": {"known_error": "In our tests on 39 superconductors it gave 0.3 to 5.5 times the measured transition temperature, and typically 1.3 times, on 20 its λ was typically 1.5 times the value inferred from experiment, and a few metals that hardly superconduct, or don't, got transitions of up to 12 K. Those runs had passed the checks that this one failed."}}, "run_times": {"this_property": ["r²SCAN single point (4 atoms, 64 k-points): 6 s on 4 vCPUs (AMD EPYC).", "r²SCAN relaxation (4 atoms, 294 k-points, 2 steps): 6 s on 4 vCPUs (AMD EPYC).", "r²SCAN relaxation (4 atoms, 1,694 k-points, 2 steps): 10 s on 16 vCPUs (AMD EPYC).", "r²SCAN DFPT electron–phonon coupling with its ground state, Boltzmann resistivity and Eliashberg equations (4 atoms, 216 k-points, 8-point q-mesh, 4,096-point fine k- and q-mesh): 9.7 min on 16 vCPUs (AMD EPYC).", "Together these used 2.6 vCPU-hours."]}}